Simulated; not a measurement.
{"formula": "BaAg2F4", "space_group": "I4_1/a", "property": "orbital make-up of the electronic states", "method": {"name": "r²SCAN, with Löwdin's projections of the states", "program": "our DFT code", "known_error": "In our tests on 61 crystals, our DFT code and VASP agreed within 0.05 eV on a centre and 1 point on a share nine times in ten, but another choice of orbitals often changes a share by 10 to 60% of itself, and typically moves a centre by 0.1 eV, or by 0.3 for an early metal's d and 0.7 for a metal's p."}, "notes": ["Our DFT code projects the states on free atoms' orbitals, made orthogonal by Löwdin's method, and our own script averages over energy, so counts and shares are approximate.", "A shell's centre is the mean energy of the middle 80% of its filled states, over all its element's atoms, and its marks are the means around their 10% and 90% points. Its count includes its share of the bonds, so a formally empty shell has one too.", "What a shell has below the lowest energy that is counted, as in the 2s bands of N, O and F, is left out, so its count can be short.", "Energies are from the valence-band top, and states are counted down to −12 eV, or −17 for Ba 5p. A shell may have gaps between its marks, so its centre is a mean and needn't be a level. Weight in a distant band can pull a mark far out, and the centre too.", "The shares of the highest filled and the lowest empty state are means over any states that are degenerate with them. Those within 0.3 eV can differ, since a flatter band nearby can outweigh that state.", "The empty d shell of Ba is projected on for the shares, and not for the counts.", "The d shell of Ba is wide enough to take in part of the neighbours' states, so its weight in the filled states can be too high.", "These states are calculated without spin–orbit coupling, which would split Ba 5p.", "The remaining notes are on the crystal's structure and ground state.", "r²SCAN puts Cu's and Ag's filled d levels too high, so such a compound's gap is typically 1 to 2 eV too narrow, and can close."], "caution": "Some of these results are doubtful; see the notes after them.", "structure": {"origin_choice": 2, "cell": {"a": 6.485, "c": 11.709}, "sites": [["Ag", "8c", 0, 0, 0], ["Ba", "4b", 0, 0.25, 0.625], ["F", "16f", 0.1575, 0.0581, 0.8067]], "relaxed_in": "r²SCAN", "starting_structure": "a calculated one from the Alexandria database"}, "values": {"filled_shells": {"Ag 4d": {"electrons_per_atom": 9.9, "centre_eV": -1.6, "lower_mark_eV": -3.7, "upper_mark_eV": -0.4}, "Ba 5p": {"electrons_per_atom": 5.9, "centre_eV": -10.47, "lower_mark_eV": -10.6, "upper_mark_eV": -9.0}, "F 2p": {"electrons_per_atom": 5.8, "centre_eV": -3.57, "lower_mark_eV": -4.6, "upper_mark_eV": -1.7}}, "shares_within_0.3_eV_of_the_valence_band_top_percent": {"Ag 4d": 68, "F 2p": 27, "Ba 5d": 1, "the rest": 4}, "shares_within_0.3_eV_of_the_conduction_band_bottom_percent": {"Ag 4d": 12, "F 2p": 12, "the rest": 76}, "shares_of_the_highest_filled_state_percent": {"Ag 4d": 69, "F 2p": 28, "Ba 5d": 1, "the rest": 3}, "shares_of_the_lowest_empty_state_percent": {"Ag 4d": 14, "F 2p": 10, "the rest": 76}}, "ground_state": {"method": "r²SCAN", "program": "our DFT code", "energy_above_hull_meV_per_atom": 46, "magnetic_order": "none"}, "notes_on_the_results": {"notes": ["The highest energy at which Ba 5p holds most of the states is −10.34 eV, and the next band begins 5.35 eV above that.", "The rest of the states lies in shells that aren't named, such as most elements' outer s, or in no orbital, as between the atoms. At the conduction-band bottom it is so large that the named shells are a poor description. Most metals' empty p shells aren't projected on, so their neighbours' counts and shares take in part of that weight."]}, "run_times": {"this_property": ["Our DFT code, r²SCAN single point with density of states, 2 runs (14 atoms, 5×5×5 k-mesh, 10×10×10 k-mesh for the density of states): 18 to 23 s each on 16 vCPUs (AMD EPYC).", "Of these, the runs added for the analysis of the shells (methods run: r²SCAN) used 4.8 vCPU-minutes.", "Of these, the runs added for the analysis of the band edges (methods run: r²SCAN) used 6.1 vCPU-minutes.", "A calculation may also rest on runs that weren't added for it."]}}